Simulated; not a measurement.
{"material": "amorphous SiO₂/largely crystalline HfO₂ with an oxide layer of 75% Ba and 25% Yb", "family": "dipole layers between amorphous silica and largely crystalline hafnia", "design": {"dopant": "Yb", "codopant": "Ba", "share": 75}, "added_cations_1e14_per_cm2": {"Ba": 5.44, "Yb": 1.81}, "method": "Learned potentials made this structure. NEP89 quenched the two films, and PET-MAD relaxed them, and then, with every mass set to 25 u, melted the middle of the stack at 5000 K, held it at 3200 K for 4.5 ps, cooled it to 1400 K in 9 ps and then to 100 K, and relaxed it. r²SCAN in VASP at 420 eV (PAW, Γ point, dipole correction) then relaxed it for up to 12 steps, towards 0.12 eV/Å. Atoms tagged 0 stayed where the potentials put them, and those tagged 2 moved as one body. A threshold shift is the vacuum step of a blank, which is the same stack with a layer of HfO₂, less this stack's. The learned potential is poor for open 4f shells, so it melted Lu in place of Yb, and only the DFT relaxation tells the two apart. There Yb is trivalent, with its 4f electrons held in the core, so their levels are left out of the gap. Our DFT code has no PAW file of Eu, Gd or Yb with 4f in the core, so VASP calculated these cells. The undoped ones are our DFT code's.", "check_against_measurements": "This method missed its check: for six elements, differences between mean shifts were 0.32 V off, where 0.25 was allowed and predicting no change gives 0.44. That supports a large change's direction, and not its size. The other quantities are unchecked. No measured shift was compared for Ba. No measured shift was compared for Yb.", "limits": "There is no silicon channel, gate metal or fixed charge, and the layer was put at the interface by hand. The potentials have no explicit long-range electrostatics. PET-MAD's energies favour large dipoles more than r²SCAN's do, so it probably exaggerates differences between layers. The slab's free faces can set its gap. The melt's height is fixed by an assumed volume for each oxide, which the added thickness mostly repeats.", "note": "This is one small glass. Its step scatters from glass to glass by 0.6 to 1.2 V, depending on the layer, so only the mean of many is a prediction. A state's shares are of its weight inside VASP's PAW spheres, and another division would give other shares.", "zero_of_the_shifts": "The blank only adds HfO₂ to HfO₂, which should shift nothing, yet its vacuum step lies 0.26 ± 0.05 V from that of the stack with no layer, for an unknown cause. So the zero of these shifts is unsure by about that much, and those from the blank were mostly more negative than the measured ones.", "threshold_shift_of_all_cells_V": {"mean": -1.179, "standard_error": 0.086, "cells": 127, "mean_from_the_stack_with_no_layer": -0.911}, "r2SCAN": {"vacuum_step_hafnia_less_silica_eV": 0.172, "slab_gap_eV": 3.852, "highest_filled_state_shares": {"O": 0.9, "Si": 0.0, "Hf": 0.1, "Ba": 0.0, "Yb": 0.0}, "lowest_empty_state_shares": {"O": 0.6, "Si": 0.35, "Hf": 0.0, "Ba": 0.03, "Yb": 0.01}, "threshold_shift_V": -1.555, "largest_force_left_eV_per_angstrom": 0.166, "dopants": {"Ba": {"effective_coordination_number": 5.18, "oxygen_bond_angstrom": 2.693, "share_of_its_oxygens_on_Si": 0.8, "share_of_its_oxygens_on_Hf": 0.3}, "Yb": {"effective_coordination_number": 5.68, "oxygen_bond_angstrom": 2.197, "share_of_its_oxygens_on_Si": 0.58, "share_of_its_oxygens_on_Hf": 0.58}}, "Si_O_Si_bridges": 39, "oxygens_on_one_Si": 18, "O_O_bonds": 0}, "structure_from_the_learned_potentials": {"cell_angstrom": [10.5, 10.5, 30.0], "elements": "O O O O O O O O Si O Si O O O Si O Si O O Si O Si O O Si Si Si O O O Si O O O Si O Si O O O Si O O O O O O O O Si Si Si Si O Si O O O O Si O O Si O Si O Si O O O Si Si Hf O O Hf Hf O O O O Hf O O O O O Hf O Hf O O O O Hf O O Hf O Hf O Hf O O O O O O Hf O O O O Hf Hf Hf O Hf O O Hf O O O Hf O Hf O O O Hf Hf O O Hf O Hf O O O Hf O Hf O O Ba Ba Ba O Ba Ba O O O Yb Ba Yb O O O O", "tags": "00101010110110110010100000011110010101010110100010100010111100111010101121212222121221211112112121121212221122221211212211212212212211211112121111111111111111111", "positions_angstrom": [[5.346, 7.885, 5.758], [6.791, 5.822, 6.159], [7.031, 0.343, 13.687], [0.037, 2.566, 6.974], [5.324, 0.8, 15.652], [3.437, 4.273, 8.393], [3.578, 8.123, 18.015], [1.665, 0.792, 6.006], [3.43, 10.081, 13.018], [5.9, 2.742, 12.01], [1.586, 2.216, 6.768], [7.475, 5.058, 10.339], [0.316, 10.131, 10.953], [2.336, 8.826, 7.505], [7.048, 10.342, 9.612], [1.782, 3.448, 10.23], [7.77, 0.373, 6.607], [4.191, 5.452, 6.135], [5.222, 4.418, 15.859], [1.474, 7.513, 7.981], [3.953, 0.821, 12.08], [8.383, 5.905, 6.428], [7.542, 0.557, 8.203], [5.347, 9.317, 7.955], [9.937, 8.491, 6.218], [5.214, 8.133, 9.069], [2.143, 9.734, 6.144], [0.241, 4.061, 12.289], [4.795, 9.432, 13.706], [6.665, 8.678, 9.758], [9.724, 0.731, 11.127], [5.153, 6.782, 8.154], [8.458, 3.424, 8.294], [4.185, 2.566, 10.108], [2.932, 2.97, 9.208], [4.172, 7.833, 10.233], [5.375, 6.476, 6.557], [1.029, 7.482, 17.066], [8.534, 5.994, 8.054], [2.709, 8.944, 12.012], [9.028, 3.075, 6.796], [8.784, 7.583, 16.578], [10.046, 4.8, 9.83], [8.937, 9.77, 6.308], [9.058, 9.027, 13.235], [9.098, 7.178, 5.682], [3.725, 9.862, 5.703], [1.899, 6.135, 7.201], [8.353, 10.484, 10.534], [8.52, 4.809, 9.164], [5.88, 10.177, 14.667], [2.922, 4.879, 6.962], [5.168, 9.394, 6.326], [10.449, 7.977, 7.673], [2.582, 6.975, 17.484], [0.84, 8.941, 5.439], [9.227, 0.393, 15.19], [9.927, 2.237, 10.505], [9.257, 1.119, 12.67], [0.251, 3.629, 10.74], [6.382, 10.398, 5.893], [2.355, 1.893, 8.155], [2.673, 7.724, 10.943], [5.814, 0.62, 10.253], [8.637, 10.484, 13.746], [8.192, 1.866, 6.099], [5.028, 1.664, 11.224], [2.261, 3.598, 6.171], [1.644, 7.599, 9.615], [8.988, 4.465, 5.944], [7.296, 8.162, 16.793], [3.869, 5.053, 15.202], [3.931, 2.342, 24.135], [1.507, 9.481, 19.009], [2.642, 4.096, 24.505], [5.426, 3.942, 19.397], [1.266, 4.094, 23.036], [0.143, 9.345, 22.739], [7.923, 5.838, 22.545], [7.918, 9.34, 22.544], [9.37, 0.582, 20.914], [3.928, 9.342, 24.136], [8.394, 4.826, 15.738], [5.396, 5.844, 22.738], [5.082, 7.593, 24.556], [1.49, 4.219, 20.71], [2.669, 9.343, 22.553], [0.246, 0.578, 19.462], [4.023, 3.966, 20.906], [10.076, 5.9, 16.352], [9.29, 7.668, 20.6], [7.887, 7.591, 24.497], [4.0, 0.392, 20.364], [6.837, 3.31, 18.01], [1.265, 7.596, 23.037], [6.972, 5.715, 18.911], [2.637, 0.593, 24.507], [2.932, 9.276, 20.455], [6.8, 7.683, 20.822], [3.933, 5.842, 24.133], [7.047, 8.918, 18.278], [6.517, 4.094, 23.03], [9.517, 9.516, 18.865], [10.328, 7.595, 24.561], [5.084, 4.093, 24.558], [2.639, 7.596, 24.509], [1.524, 2.182, 18.916], [9.275, 4.098, 20.532], [9.176, 9.342, 24.128], [2.673, 5.846, 22.552], [0.146, 2.345, 22.739], [5.392, 9.345, 22.74], [9.761, 5.927, 18.786], [9.178, 2.344, 24.129], [3.033, 2.166, 20.365], [0.278, 7.748, 19.203], [5.079, 0.594, 24.56], [8.2, 2.279, 20.52], [7.886, 0.596, 24.493], [10.326, 0.594, 24.557], [3.014, 5.76, 20.491], [4.229, 2.516, 18.751], [7.889, 4.096, 24.506], [4.418, 5.568, 18.929], [6.509, 0.595, 23.028], [7.92, 2.352, 22.545], [8.033, 9.369, 20.352], [0.149, 5.846, 22.744], [10.331, 4.092, 24.559], [6.909, 0.648, 20.603], [1.263, 0.594, 23.035], [9.178, 5.842, 24.131], [4.028, 5.652, 13.714], [0.398, 6.22, 14.591], [6.512, 7.594, 23.027], [1.448, 7.572, 20.884], [0.25, 3.932, 19.057], [4.035, 7.59, 20.64], [1.552, 0.612, 20.99], [2.671, 2.341, 22.553], [8.288, 5.895, 20.396], [5.394, 2.345, 22.74], [6.828, 5.001, 16.884], [0.447, 4.311, 17.116], [6.205, 6.954, 16.81], [9.483, 7.992, 10.944], [7.553, 0.994, 17.09], [8.131, 3.383, 13.171], [6.784, 3.889, 20.907], [5.001, 5.094, 11.291], [0.578, 9.005, 14.936], [2.396, 6.342, 11.677], [3.205, 6.158, 16.241], [9.462, 2.173, 18.852], [1.736, 5.18, 13.399], [3.122, 1.827, 16.334], [5.458, 7.453, 18.993], [2.45, 0.036, 14.177], [2.694, 3.939, 14.946], [6.8, 9.167, 15.609], [1.938, 6.142, 18.789]]}, "structure_after_r2SCAN": {"cell_angstrom": [10.5, 10.5, 30.0], "elements": "O O O O O O O O Si O Si O O O Si O Si O O Si O Si O O Si Si Si O O O Si O O O Si O Si O O O Si O O O O O O O O Si Si Si Si O Si O O O O Si O O Si O Si O Si O O O Si Si Hf O O Hf Hf O O O O Hf O O O O O Hf O Hf O O O O Hf O O Hf O Hf O Hf O O O O O O Hf O O O O Hf Hf Hf O Hf O O Hf O O O Hf O Hf O O O Hf Hf O O Hf O Hf O O O Hf O Hf O O Ba Ba Ba O Ba Ba O O O Yb Ba Yb O O O O", "tags": "00101010110110110010100000011110010101010110100010100010111100111010101121212222121221211112112121121212221122221211212211212212212211211112121111111111111111111", "positions_angstrom": [[5.346, 7.885, 5.758], [6.791, 5.822, 6.159], [7.254, -0.101, 13.37], [0.037, 2.566, 6.974], [5.553, 0.396, 15.341], [3.437, 4.273, 8.393], [3.66, 7.549, 17.841], [1.665, 0.792, 6.006], [3.487, 9.866, 12.923], [5.884, 2.58, 11.99], [1.586, 2.216, 6.768], [7.515, 5.097, 10.347], [0.373, 9.979, 10.467], [2.336, 8.826, 7.505], [7.061, 10.289, 9.592], [1.784, 3.419, 10.24], [7.77, 0.373, 6.607], [4.191, 5.452, 6.135], [5.365, 3.912, 15.467], [1.474, 7.513, 7.981], [3.896, 0.668, 12.001], [8.383, 5.905, 6.428], [7.542, 0.557, 8.203], [5.347, 9.317, 7.955], [9.937, 8.491, 6.218], [5.214, 8.133, 9.069], [2.143, 9.734, 6.144], [0.14, 3.863, 12.215], [4.918, 9.149, 13.362], [6.692, 8.62, 9.711], [9.839, 0.561, 10.918], [5.153, 6.782, 8.154], [8.458, 3.424, 8.294], [4.176, 2.493, 10.082], [2.932, 2.97, 9.208], [4.165, 7.831, 10.214], [5.375, 6.476, 6.557], [1.152, 6.912, 16.845], [8.534, 5.994, 8.054], [2.619, 8.786, 11.984], [9.028, 3.075, 6.796], [8.887, 7.085, 16.247], [10.063, 4.736, 9.776], [8.937, 9.77, 6.308], [9.359, 8.698, 12.986], [9.098, 7.178, 5.682], [3.725, 9.862, 5.703], [1.899, 6.135, 7.201], [8.366, 10.396, 10.499], [8.52, 4.809, 9.164], [6.072, 9.77, 14.346], [2.922, 4.879, 6.962], [5.168, 9.394, 6.326], [10.449, 7.977, 7.673], [2.699, 6.389, 17.256], [0.84, 8.941, 5.439], [9.353, -0.02, 15.018], [9.955, 2.103, 10.353], [9.548, 0.812, 12.531], [0.213, 3.512, 10.66], [6.382, 10.398, 5.893], [2.355, 1.893, 8.155], [2.672, 7.592, 10.899], [5.792, 0.521, 10.213], [8.878, 10.131, 13.525], [8.192, 1.866, 6.099], [4.987, 1.542, 11.186], [2.261, 3.598, 6.171], [1.641, 7.504, 9.59], [8.988, 4.465, 5.944], [7.385, 7.64, 16.446], [4.014, 4.619, 14.892], [4.06, 1.743, 23.773], [1.603, 8.909, 18.678], [2.771, 3.496, 24.143], [5.559, 3.353, 19.091], [1.395, 3.495, 22.674], [0.273, 8.745, 22.377], [8.052, 5.238, 22.183], [8.047, 8.74, 22.182], [9.517, 0.007, 20.581], [4.057, 8.743, 23.774], [8.497, 4.346, 15.476], [5.526, 5.244, 22.376], [5.211, 6.993, 24.195], [1.634, 3.616, 20.391], [2.799, 8.743, 22.191], [0.385, 0.007, 19.134], [4.17, 3.37, 20.584], [10.174, 5.382, 16.133], [9.41, 7.08, 20.282], [8.017, 6.992, 24.135], [4.116, -0.227, 20.02], [6.919, 2.774, 17.638], [1.394, 6.996, 22.675], [7.105, 5.158, 18.582], [2.766, -0.007, 24.145], [3.064, 8.649, 20.089], [6.933, 7.106, 20.474], [4.063, 5.243, 23.771], [7.136, 8.365, 17.94], [6.646, 3.495, 22.668], [9.63, 8.937, 18.561], [10.457, 6.996, 24.199], [5.213, 3.494, 24.196], [2.769, 6.996, 24.147], [1.67, 1.612, 18.588], [9.426, 3.529, 20.16], [9.305, 8.743, 23.766], [2.802, 5.247, 22.19], [0.275, 1.746, 22.377], [5.521, 8.746, 22.378], [9.882, 5.383, 18.434], [9.307, 1.744, 23.767], [3.172, 1.552, 20.039], [0.38, 7.199, 18.912], [5.209, -0.005, 24.198], [8.369, 1.696, 20.195], [8.015, -0.004, 24.131], [10.456, -0.006, 24.195], [3.17, 5.145, 20.172], [4.38, 1.919, 18.459], [8.018, 3.497, 24.144], [4.565, 4.97, 18.595], [6.638, -0.005, 22.666], [8.049, 1.752, 22.183], [8.167, 8.788, 20.029], [0.278, 5.246, 22.382], [10.46, 3.493, 24.197], [7.069, 0.08, 20.203], [1.392, -0.005, 22.673], [9.307, 5.242, 23.769], [4.147, 5.375, 13.485], [0.534, 5.827, 14.429], [6.641, 6.995, 22.665], [1.58, 7.0, 20.535], [0.41, 3.352, 18.722], [4.172, 6.967, 20.346], [1.687, 0.028, 20.64], [2.801, 1.741, 22.192], [8.428, 5.31, 20.054], [5.523, 1.746, 22.378], [6.912, 4.474, 16.583], [0.536, 3.732, 16.779], [6.303, 6.423, 16.473], [9.451, 7.814, 10.676], [7.632, 0.424, 16.925], [8.159, 2.966, 13.168], [6.948, 3.3, 20.558], [5.104, 5.001, 11.205], [0.73, 8.562, 14.83], [2.464, 6.169, 11.561], [3.369, 5.631, 16.014], [9.616, 1.599, 18.527], [1.812, 4.839, 13.167], [3.303, 1.478, 16.059], [5.599, 6.868, 18.698], [2.603, -0.282, 14.191], [2.835, 3.532, 14.569], [6.899, 8.652, 15.252], [2.061, 5.476, 18.496]]}, "run_times": ["melt and quench of 2 cells with the learned potential PET-MAD, 64 runs (161 atoms): 2,278 to 5,481 s each on 4 vCPUs (AMD EPYC, Intel Xeon).", "r²SCAN relaxation in VASP, 127 runs (161 atoms): 1,347 to 9,140 s each on 16 vCPUs (AMD EPYC, Intel Xeon).", "HSE06 single point in VASP, 4 runs (161 atoms): 1,898 to 2,344 s each on 16 vCPUs (AMD EPYC)."]}